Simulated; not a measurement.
{"formula": "RbAgMgS2", "space_group": "Cmme", "property": "effective masses", "method": {"name": "r²SCAN+rVV10 without spin–orbit coupling or phonons, as the bare bands' conductivity masses, averaged over each edge's carriers at 300 K", "program": "The DFT code and BoltzTraP2 26.3.1", "known_error": "In our tests against HSE06 with spin–orbit coupling, r²SCAN's mean masses were 8% off for the electrons of 12 semiconductors and 13% off for the holes of nine, which were mostly too light."}, "notes": ["A carrier's mass is the harmonic mean over directions.", "The distance to the next band is the least at one k-point, among the states within 0.1 eV of the edge.", "Coordinates of k are in the reciprocal axes of the conventional cell.", "The remaining notes are on the crystal's structure and ground state.", "r²SCAN+rVV10 puts Cu's and Ag's filled d levels too high, so such a compound's gap is typically 0.6 to 1.1 eV too narrow, and can close."], "structure": {"cell": {"a": 6.096, "b": 13.746, "c": 6.038}, "sites": [["Rb", "4g", 0, 0.25, 0.2318], ["Ag", "4c", 0, 0, 0], ["Mg", "4b", 0.25, 0, 0.5], ["S", "8m", 0, 0.1101, 0.6997]], "relaxed_in": "r²SCAN+rVV10", "starting_structure": "a calculated one from the Alexandria database"}, "values": {"electron_mass_mₑ": 0.5, "electron_masses_by_direction_mₑ": {"along b": 0.4, "along a": 0.45, "along c": 0.77}, "electron_density_of_states_mass_mₑ": 0.8, "effective_density_of_conduction_states_at_300_K_per_cm3": 1.8e+19, "conduction_bottom_at": "near k = (0, 0, 0.07)", "distance_to_the_next_conduction_band_eV": 0.26, "hole_mass_mₑ": 0.73, "hole_masses_by_direction_mₑ": {"along a": 0.33, "along c": 1.1, "along b": 5.1}, "hole_density_of_states_mass_mₑ": 1.2, "effective_density_of_valence_states_at_300_K_per_cm3": 3.3e+19, "valence_top_at": "Γ", "distance_to_the_next_valence_band_eV": 0.68}, "ground_state": {"method": "r²SCAN+rVV10", "program": "dft", "energy_above_hull_meV_per_atom": 4, "magnetic_order": "none"}, "run_times": {"this_property": ["r²SCAN+rVV10 single point with band energies (10 atoms, 36 k-points, bands at 42 k-points): 24 s on 4 vCPUs (Intel Xeon).", "r²SCAN+rVV10 single point with band energies, 5 runs (10 atoms, 36 k-points): from 5 s (bands at 244 k-points) to 18 s (bands at 320 k-points) on 16 vCPUs, summing to 57 s.", "BoltzTraP2, band interpolation and Boltzmann transport (10 atoms, 3 bands, 639 irreducible k-points): 17 s on 4 vCPUs (AMD EPYC).", "Together these used 18 vCPU-minutes."]}}